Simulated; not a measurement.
{"material": "amorphous SiO₂/largely crystalline HfO₂ with an oxide layer of 75% Nd and 25% Sr", "family": "dipole layers between amorphous silica and largely crystalline hafnia", "design": {"dopant": "Nd", "codopant": "Sr", "share": 25}, "added_cations_1e14_per_cm2": {"Nd": 5.44, "Sr": 1.81}, "method": "Learned potentials made this structure. NEP89 quenched the two films, and PET-MAD relaxed them, and then, with every mass set to 25 u, melted the middle of the stack at 5000 K, held it at 3200 K for 4.5 ps, cooled it to 1400 K in 9 ps and then to 100 K, and relaxed it. r²SCAN in our DFT code at 500 eV (PAW, Γ point, dipole correction) then relaxed it for up to 12 steps, towards 0.12 eV/Å. Atoms tagged 0 stayed where the potentials put them, and those tagged 2 moved as one body. The undoped stacks' and crystalline oxides' values were calculated beforehand in our DFT code, with the same PAW files. A threshold shift is the vacuum step of a blank, which is the same stack with a layer of HfO₂, less this stack's. The learned potential is poor for open 4f shells, so it melted La in place of Nd, and only the DFT relaxation tells the two apart. There Nd is trivalent, with its 4f electrons held in the core, so their levels are left out of the gap.", "check_against_measurements": "This method missed its check: for six elements, differences between mean shifts were 0.32 V off, where 0.25 was allowed and predicting no change gives 0.44. That supports a large change's direction, and not its size. The other quantities are unchecked. No measured shift was compared for Nd. Measured with Sr alone, in other stacks: the most negative of five caps of unknown dose (Kirsch et al., Applied Physics Letters, 2008), whose shifts were 0.25 to 0.6 V in size (Sivasubramani et al., VLSI Symposium 2007).", "limits": "There is no silicon channel, gate metal or fixed charge, and the layer was put at the interface by hand. The potentials have no explicit long-range electrostatics. PET-MAD's energies favour large dipoles more than r²SCAN's do, so it probably exaggerates differences between layers. The slab's free faces can set its gap. The melt's height is fixed by an assumed volume for each oxide, which the added thickness mostly repeats.", "note": "This is one small glass. Its step scatters from glass to glass by 0.6 to 1.2 V, depending on the layer, so only the mean of many is a prediction. A state's shares are as our DFT code divides it among the atoms, and another division would give other shares.", "caution": "Some of these results are doubtful; see the notes after them.", "zero_of_the_shifts": "The blank only adds HfO₂ to HfO₂, which should shift nothing, yet its vacuum step lies 0.26 ± 0.05 V from that of the stack with no layer, for an unknown cause. So the zero of these shifts is unsure by about that much, and those from the blank were mostly more negative than the measured ones.", "threshold_shift_of_all_cells_V": {"mean": -0.916, "standard_error": 0.079, "cells": 127, "mean_from_the_stack_with_no_layer": -0.652}, "r2SCAN": {"vacuum_step_hafnia_less_silica_eV": -1.377, "slab_gap_eV": 3.851, "highest_filled_state_shares": {"O": 0.94, "Si": 0.03, "Hf": 0.0, "Nd": 0.03, "Sr": 0.0}, "lowest_empty_state_shares": {"O": 0.44, "Si": 0.0, "Hf": 0.49, "Nd": 0.07, "Sr": 0.0}, "threshold_shift_V": -0.453, "largest_force_left_eV_per_angstrom": 0.494, "dopants": {"Nd": {"effective_coordination_number": 5.84, "oxygen_bond_angstrom": 2.39, "share_of_its_oxygens_on_Si": 0.48, "share_of_its_oxygens_on_Hf": 0.59}, "Sr": {"effective_coordination_number": 5.14, "oxygen_bond_angstrom": 2.546, "share_of_its_oxygens_on_Si": 0.5, "share_of_its_oxygens_on_Hf": 0.75}}, "Si_O_Si_bridges": 40, "oxygens_on_one_Si": 16, "O_O_bonds": 0}, "structure_from_the_learned_potentials": {"cell_angstrom": [10.5, 10.5, 29.0], "elements": "O O Si O O Si O O O O Si Si O Si O O Si Si Si O Si O O O Si Si O O O O Si Si O O O O Si O O O O O Si O Si Si O Si O O O O Si O O O O O O O O Si O Si Si Si O O Si O O O O O Hf O O O O O O Hf Hf Hf Hf O Hf Hf O O O O O O O Hf O Hf O O O O O O Hf O Hf Hf O O Hf O Hf O O O O O Hf Hf Hf O O Hf O O O Hf O O O Hf Hf O O Hf O O O O Hf Hf O O O Nd Nd O O Sr O Nd O Nd O O O O Nd Sr O O Nd", "tags": "1001110011011110011100101001010001101000000101000011000101100111111101012112212121111221111122222121122112221122212211111111222211122122121122221111111111111111111", "positions_angstrom": [[8.635, 3.517, 12.022], [4.109, 6.675, 7.236], [1.584, 4.051, 7.76], [0.035, 4.305, 13.538], [6.084, 6.172, 11.332], [10.201, 3.035, 12.653], [2.352, 7.379, 5.483], [8.678, 5.124, 7.377], [1.894, 1.258, 9.344], [8.818, 3.4, 9.45], [1.629, 8.667, 6.204], [7.87, 2.997, 10.657], [9.892, 6.701, 11.987], [2.189, 8.212, 9.343], [8.69, 9.868, 12.227], [1.655, 8.47, 7.83], [7.398, 9.168, 8.293], [2.668, 5.401, 10.236], [8.545, 0.067, 10.771], [1.514, 7.804, 13.251], [3.836, 0.393, 6.061], [2.869, 3.189, 7.292], [1.957, 5.813, 11.642], [0.127, 3.354, 7.595], [4.78, 7.339, 16.251], [7.943, 5.652, 6.013], [7.91, 9.407, 5.193], [1.084, 8.085, 10.526], [6.96, 10.434, 7.372], [4.302, 1.054, 10.402], [5.672, 6.67, 7.656], [6.789, 10.482, 5.752], [5.194, 10.15, 5.511], [3.221, 9.432, 9.573], [1.399, 0.284, 11.76], [5.534, 3.272, 6.418], [0.924, 7.127, 11.893], [0.074, 8.82, 5.716], [6.182, 8.06, 8.352], [6.534, 6.389, 6.325], [7.602, 4.289, 5.14], [2.514, 9.981, 5.809], [3.943, 3.288, 6.062], [7.632, 1.423, 10.958], [9.007, 8.393, 5.918], [4.756, 0.351, 11.819], [3.984, 0.674, 7.667], [2.973, 6.073, 6.23], [8.116, 2.613, 7.043], [3.692, 1.853, 5.308], [0.572, 2.699, 11.31], [1.734, 4.46, 9.328], [9.042, 3.619, 7.891], [3.614, 4.779, 5.408], [7.008, 1.477, 5.107], [4.084, 4.672, 10.463], [8.846, 6.849, 5.366], [3.65, 10.07, 12.801], [9.919, 0.61, 10.117], [8.65, 8.45, 7.517], [5.913, 5.393, 8.624], [3.357, 0.513, 9.194], [9.426, 8.597, 14.308], [8.056, 9.118, 13.563], [0.857, 1.225, 10.62], [5.647, 5.079, 10.242], [7.099, 7.856, 13.312], [6.451, 3.693, 10.551], [7.038, 2.917, 5.877], [7.845, 9.566, 9.754], [1.665, 5.462, 6.982], [5.325, 1.466, 12.864], [0.522, 6.077, 23.886], [4.286, 5.915, 20.216], [2.905, 4.428, 19.669], [8.162, 7.819, 21.878], [5.442, 0.823, 22.073], [9.06, 0.91, 18.059], [8.206, 2.567, 23.832], [2.111, 0.69, 15.462], [0.516, 2.578, 23.892], [9.983, 7.624, 16.02], [3.353, 7.787, 19.511], [5.265, 3.837, 15.815], [8.147, 7.781, 19.772], [0.515, 9.58, 23.893], [6.914, 4.318, 23.459], [0.161, 5.824, 18.622], [4.316, 9.548, 20.201], [4.538, 8.491, 15.122], [9.54, 9.594, 20.131], [9.621, 6.36, 20.247], [8.162, 4.316, 21.874], [8.206, 9.564, 23.838], [5.441, 4.323, 22.069], [1.664, 7.829, 23.464], [0.191, 0.825, 22.075], [0.371, 10.043, 18.522], [2.912, 7.834, 21.877], [4.221, 2.773, 20.262], [8.649, 6.174, 15.517], [8.162, 0.815, 21.88], [5.441, 7.826, 22.071], [9.023, 2.499, 20.143], [4.454, 0.916, 19.471], [0.189, 7.828, 22.077], [4.326, 2.574, 22.358], [6.912, 7.819, 23.462], [7.342, 10.208, 14.52], [1.218, 1.342, 18.494], [1.662, 0.828, 23.467], [8.211, 6.063, 23.832], [9.577, 2.572, 22.361], [7.138, 9.407, 19.198], [5.765, 2.571, 23.886], [2.957, 9.58, 23.837], [0.675, 3.16, 16.62], [1.761, 8.899, 19.149], [7.56, 5.9, 17.178], [2.387, 2.164, 16.85], [10.107, 2.76, 18.284], [6.35, 1.518, 19.236], [6.599, 4.206, 14.418], [8.07, 0.66, 19.8], [2.913, 4.326, 21.873], [2.962, 6.078, 23.828], [2.96, 2.581, 23.835], [9.579, 6.072, 22.36], [3.472, 3.037, 15.304], [4.038, 7.68, 17.672], [1.978, 6.246, 19.333], [9.575, 9.575, 22.364], [6.911, 0.818, 23.464], [0.876, 4.004, 19.307], [5.769, 6.072, 23.883], [4.329, 6.075, 22.355], [7.026, 6.272, 19.221], [0.191, 4.323, 22.075], [9.083, 7.371, 17.893], [0.045, 9.398, 16.712], [1.667, 4.326, 23.462], [4.325, 9.575, 22.362], [5.764, 9.571, 23.89], [2.912, 0.832, 21.88], [9.838, 1.699, 13.489], [6.712, 4.035, 19.82], [7.358, 2.006, 13.811], [3.957, 0.846, 17.626], [6.391, 7.448, 16.636], [1.862, 4.973, 14.92], [6.026, 1.891, 15.76], [0.877, 10.149, 13.746], [3.04, 6.836, 9.539], [4.286, 0.431, 14.876], [5.761, 9.613, 11.577], [0.814, 6.36, 16.69], [3.344, 3.708, 17.902], [6.323, 4.355, 17.469], [4.836, 7.879, 12.597], [6.872, 10.13, 16.876], [9.051, 4.535, 18.047], [4.418, 5.847, 15.66], [8.228, 5.783, 13.12]]}, "structure_after_r2SCAN": {"cell_angstrom": [10.5, 10.5, 29.0], "elements": "O O Si O O Si O O O O Si Si O Si O O Si Si Si O Si O O O Si Si O O O O Si Si O O O O Si O O O O O Si O Si Si O Si O O O O Si O O O O O O O O Si O Si Si Si O O Si O O O O O Hf O O O O O O Hf Hf Hf Hf O Hf Hf O O O O O O O Hf O Hf O O O O O O Hf O Hf Hf O O Hf O Hf O O O O O Hf Hf Hf O O Hf O O O Hf O O O Hf Hf O O Hf O O O O Hf Hf O O O Nd Nd O O Sr O Nd O Nd O O O O Nd Sr O O Nd", "tags": "1001110011011110011100101001010001101000000101000011000101100111111101012112212121111221111122222121122112221122212211111111222211122122121122221111111111111111111", "positions_angstrom": [[8.587, 3.544, 11.944], [4.109, 6.675, 7.236], [1.584, 4.051, 7.76], [0.058, 4.441, 13.316], [6.2, 6.108, 11.287], [10.181, 3.136, 12.529], [2.352, 7.379, 5.483], [8.678, 5.124, 7.377], [1.921, 1.322, 9.311], [8.82, 3.439, 9.44], [1.629, 8.667, 6.204], [7.836, 2.989, 10.586], [9.785, 6.698, 11.635], [2.183, 8.287, 9.358], [8.906, 9.929, 12.132], [1.655, 8.47, 7.83], [7.398, 9.168, 8.293], [2.65, 5.481, 10.256], [8.653, 0.082, 10.671], [0.99, 7.743, 13.422], [3.836, 0.393, 6.061], [2.869, 3.189, 7.292], [1.938, 5.951, 11.672], [0.127, 3.354, 7.595], [5.102, 7.34, 15.853], [7.943, 5.652, 6.013], [7.91, 9.407, 5.193], [1.144, 8.229, 10.616], [6.96, 10.434, 7.372], [4.347, 1.169, 10.296], [5.672, 6.67, 7.656], [6.789, 10.482, 5.752], [5.194, 10.15, 5.511], [3.221, 9.496, 9.567], [1.431, 0.421, 11.797], [5.534, 3.272, 6.418], [0.774, 7.173, 11.849], [0.074, 8.82, 5.716], [6.182, 8.06, 8.352], [6.534, 6.389, 6.325], [7.602, 4.289, 5.14], [2.514, 9.981, 5.809], [3.943, 3.288, 6.062], [7.711, 1.412, 10.875], [9.007, 8.393, 5.918], [4.87, 0.442, 11.665], [3.984, 0.674, 7.667], [2.973, 6.073, 6.23], [8.116, 2.613, 7.043], [3.692, 1.853, 5.308], [0.522, 2.759, 11.191], [1.757, 4.513, 9.33], [9.042, 3.619, 7.891], [3.614, 4.779, 5.408], [7.008, 1.477, 5.107], [4.07, 4.773, 10.536], [8.846, 6.849, 5.366], [3.844, 10.05, 12.608], [10.009, 0.621, 9.996], [8.65, 8.45, 7.517], [5.913, 5.393, 8.624], [3.366, 0.571, 9.17], [9.223, 9.136, 14.534], [8.059, 9.258, 13.374], [0.898, 1.269, 10.584], [5.648, 5.048, 10.222], [7.314, 7.889, 13.046], [6.387, 3.614, 10.47], [7.038, 2.917, 5.877], [7.963, 9.53, 9.714], [1.665, 5.462, 6.982], [5.369, 1.592, 12.7], [1.062, 6.16, 23.397], [4.777, 6.006, 19.742], [3.42, 4.525, 19.193], [8.703, 7.901, 21.388], [5.982, 0.906, 21.583], [9.54, 0.923, 17.535], [8.747, 2.65, 23.342], [2.4, 0.746, 15.18], [1.057, 2.66, 23.402], [10.557, 7.593, 15.326], [3.803, 7.876, 19.104], [5.49, 3.875, 15.673], [8.691, 7.831, 19.279], [1.055, 9.663, 23.403], [7.455, 4.401, 22.97], [0.645, 5.881, 18.116], [4.834, 9.624, 19.738], [4.776, 8.432, 14.69], [10.058, 9.674, 19.638], [10.159, 6.434, 19.776], [8.703, 4.399, 21.384], [8.747, 9.646, 23.348], [5.982, 4.406, 21.58], [2.205, 7.911, 22.974], [0.732, 0.908, 21.586], [0.87, 10.063, 17.997], [3.453, 7.917, 21.387], [4.731, 2.857, 19.781], [9.051, 6.286, 15.034], [8.703, 0.898, 21.39], [5.982, 7.909, 21.582], [9.482, 2.575, 19.651], [4.973, 0.988, 19.018], [0.73, 7.911, 21.587], [4.867, 2.657, 21.869], [7.453, 7.902, 22.973], [7.011, 10.301, 14.04], [1.618, 1.4, 18.1], [2.203, 0.911, 22.977], [8.752, 6.145, 23.343], [10.118, 2.655, 21.871], [7.635, 9.463, 18.747], [6.306, 2.654, 23.397], [3.498, 9.662, 23.347], [1.062, 3.189, 16.147], [2.217, 9.0, 18.805], [8.011, 5.981, 16.747], [2.774, 2.22, 16.475], [10.547, 2.822, 17.825], [6.863, 1.618, 18.811], [6.84, 4.28, 14.249], [8.566, 0.705, 19.309], [3.454, 4.409, 21.384], [3.503, 6.161, 23.338], [3.5, 2.664, 23.346], [10.12, 6.155, 21.871], [3.79, 3.039, 14.908], [4.442, 7.809, 17.262], [2.461, 6.314, 18.846], [10.116, 9.658, 21.874], [7.452, 0.901, 22.974], [1.402, 4.052, 18.772], [6.31, 6.155, 23.394], [4.87, 6.158, 21.865], [7.543, 6.334, 18.813], [0.732, 4.406, 21.586], [9.555, 7.445, 17.388], [0.731, 9.285, 16.195], [2.208, 4.408, 22.972], [4.866, 9.658, 21.872], [6.305, 9.654, 23.4], [3.453, 0.915, 21.39], [9.846, 1.836, 13.45], [7.285, 4.071, 19.366], [7.382, 2.106, 13.614], [4.288, 0.876, 17.247], [6.734, 7.413, 16.155], [2.172, 4.873, 14.416], [6.277, 1.936, 15.582], [0.835, 10.423, 13.81], [3.02, 6.901, 9.546], [4.608, 0.374, 14.669], [5.951, 9.793, 11.31], [1.243, 6.278, 16.204], [3.916, 3.78, 17.418], [6.774, 4.453, 17.151], [5.128, 8.031, 12.331], [7.676, 9.937, 16.361], [9.493, 4.591, 17.607], [4.669, 5.845, 15.368], [8.192, 5.764, 12.901]]}, "notes_on_the_results": {"known_limit": "Where our DFT code holds a lanthanide's 4f shell in the core, it uses pslibrary's PAW files with an added f projector. That projector was set by agreement with VASP, so a repeat in VASP isn't wholly independent. "}, "run_times": ["melt and quench of 2 cells with the learned potential PET-MAD, 64 runs (163 atoms): 2,033 to 6,012 s each on 4 vCPUs (AMD EPYC, Intel Xeon).", "r²SCAN relaxation in our DFT code, 127 runs (163 atoms): 137 to 803 s each on 16 vCPUs (AMD EPYC, Intel Xeon).", "HSE06 single point in our DFT code, 4 runs (163 atoms): 498 to 912 s each on 16 vCPUs (AMD EPYC, Intel Xeon)."]}